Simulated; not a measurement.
{"formula": "Ca2AgZn", "space_group": "P2_1/m", "property": "electric field gradients and quadrupole couplings", "method": {"name": "r²SCAN", "program": "dft", "known_error": "In our tests on 74 crystals, 83 quadrupole couplings of various elements lay typically 10% from the measured ones, and within 25% four times in five, though small ones can be far off."}, "notes": ["The gradients are for atoms at rest. Vzz is the tensor's principal value of largest size. A coupling is the size of eQVzz/h, for the isotope's tabulated quadrupole moment Q (Stone, IAEA, INDC(NDS)-0833, 2021). A site's number counts its element's sites in the structure's order."], "caution": "Some of these results are doubtful; see the notes after them.", "structure": {"cell": {"a": 6.037, "b": 4.47, "c": 8.413, "beta": 110.62}, "sites": [["Ca", "2e", 0.2114, 0.25, 0.4282], ["Ca", "2e", 0.2128, 0.25, 0.9279], ["Ag", "2e", 0.6302, 0.25, 0.2831], ["Zn", "2e", 0.6355, 0.25, 0.7836]], "relaxed_in": "r²SCAN", "starting_structure": "a calculated one from the Alexandria database"}, "values": {"sites": {"Ca1": {"Vzz_1e21_V_per_m2": 0.54, "asymmetry": 0.84, "isotope": "43Ca", "quadrupole_coupling_size_MHz": 0.535, "highest_NQR_line_MHz": 0.106}, "Ca2": {"Vzz_1e21_V_per_m2": -0.41, "asymmetry": 0.84, "isotope": "43Ca", "quadrupole_coupling_size_MHz": 0.408, "highest_NQR_line_MHz": 0.081}, "Ag": {"Vzz_1e21_V_per_m2": -4.92, "asymmetry": 0.84}, "Zn": {"Vzz_1e21_V_per_m2": 3.51, "asymmetry": 0.24, "Vzz_axis": "along c", "isotope": "67Zn", "quadrupole_coupling_size_MHz": 10.3, "highest_NQR_line_MHz": 3.07}}}, "ground_state": {"method": "r²SCAN", "program": "dft", "energy_above_hull_meV_per_atom": 12, "magnetic_order": "none"}, "notes_on_the_results": {"notes": ["At Ca1, Ca2 and Ag, a coarser mesh of k-points may change the gradient by up to a quarter, or by 0.04 × 10²¹ V/m² where it is small.", "Where the asymmetry is near 1, Vzz's sign and axis say little."]}, "run_times": {"this_property": ["r²SCAN single point with electric field gradients, 2 runs (8 atoms): 9 s (880 k-points) and 35 s (1,936 k-points) on 16 vCPUs (AMD EPYC)."]}}